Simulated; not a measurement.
{"formula": "AgAlS2", "space_group": "I-42d", "property": "piezoelectric response", "method": {"name": "r²SCAN, from the Berry phases and stresses of strained cells, the Born charges and the vibrations at Γ, at 0 K", "program": "dft", "known_error": "In our tests of r²SCAN on three crystals like wurtzite, d₃₃ was 2 to 20% from the measured one, and a soft crystal's coefficients, or those whose electrons' and atoms' parts largely cancel, can be much further off."}, "notes": ["The coefficients are the independent ones of one domain, in Voigt's notation, with x along a and y in the plane of a and b. e is for a held strain, and d for a free crystal.", "The remaining notes are on the crystal's structure and ground state.", "r²SCAN puts Cu's and Ag's filled d levels too high, so such a compound's gap is typically 0.6 to 1.1 eV too narrow, and can close."], "structure": {"cell": {"a": 5.73, "c": 10.345}, "sites": [["Ag", "4a", 0, 0, 0], ["Al", "4b", 0, 0, 0.5], ["S", "8d", 0.2952, 0.25, 0.125]], "relaxed_in": "r²SCAN", "starting_structure": "a calculated one from the Open Quantum Materials Database"}, "values": {"largest_longitudinal_e_C_per_m2": 0.32, "largest_longitudinal_d_pC_per_N": 6.3, "largest_shear_d_pC_per_N": 13.8, "size_of_hydrostatic_d_pC_per_N": 0.0, "largest_longitudinal_g_mV_m_per_N": 88.8, "largest_thickness_coupling_k2_percent": 1.4, "largest_shear_thickness_coupling_k2_percent": 6.3, "largest_clamped_film_e31f_C_per_m2": 0.37, "largest_harvesting_figure_GPa": 2.0, "e_C_per_m2": {"e14": 0.33, "e36": 0.16}, "d_pC_per_N": {"d14": 13.8, "d36": 5.1}, "elastic_constants_GPa": {"C11": 92.3, "C12": 61.4, "C13": 61.4, "C33": 82.8, "C44": 24.1, "C66": 32.0}}, "ground_state": {"method": "r²SCAN", "program": "dft", "energy_above_hull_meV_per_atom": 0, "magnetic_order": "none"}, "notes_on_the_results": {"notes": ["The longitudinal e is largest in size along (x, y, z) = (0.58, 0.58, 0.58), at +0.32 C/m². Of that, −0.61 comes from the electrons with the atoms held, and +0.93 from the atoms' shifts.", "A plate's most nearly longitudinal thickness vibration has a coupling k² of up to 1.4%, with the plate's normal along (x, y, z) = (0.57, 0.57, 0.60). Along it, the static permittivity with the cell held is 7.6, and the stiffness against stretching is 106 GPa. A shear thickness vibration's k² is up to 6.3%, with the normal along the lattice's [110]. Its motion is along (x, y, z) = (0.00, 0.00, 1.00), with an e of 0.33 C/m² in size and a stiffness at zero field of 24.1 GPa. The static permittivity along that normal is 7.7.", "In a film that its substrate holds in the plane, the transverse coefficient e₃₁,f, which is the charge on its faces for a stretch in the plane, is up to 0.37 C/m² in size, with the film's normal along (x, y, z) = (0.56, 0.56, 0.61). With that normal, e₃₁,f is −0.37 C/m² for a stretch along (x, y, z) = (−0.43, −0.43, 0.80), against −0.27 for one across that. Of the −0.37, +0.60 comes from the electrons with the atoms held, and −0.97 from the atoms' shifts. The harvesting figure e₃₁,f²/ε is up to 2.0 GPa, with the normal along (x, y, z) = (0.56, 0.56, 0.61), where the film's relative permittivity is 7.7.", "In size, the largest longitudinal d is 6.3 pC/N, along (x, y, z) = (0.58, 0.58, 0.58). The largest voltage coefficient g of a plate with electrodes on its faces, which is d over the free crystal's permittivity, both along its normal, is 88.8 mV m/N, along (x, y, z) = (0.57, 0.57, 0.59). The largest shear coefficient of any cut is 13.8 pC/N in size, with the field along a, and the shear in the plane normal to the field. The crystal isn't polar, so an equal pressure on all sides gives no polarisation.", "The remaining notes are on the crystal's structure and ground state.", "The crystal's relaxation began in space group Cc with 8 atoms in the primitive cell, and ended within 0.03 Å of the higher symmetry of space group I-42d."]}, "run_times": {"this_property": ["r²SCAN DFPT Γ-point phonons, permittivity and Born charges with their ground state (8 atoms, 100 k-points, further k-points of its own for the field's response): 36 s on 16 vCPUs (AMD EPYC).", "r²SCAN single point with Berry-phase polarisation, 9 runs (8 atoms, 100 k-points): 19 to 34 s each on 4 vCPUs (AMD EPYC), summing to 3.7 min.", "Together these used 24 vCPU-minutes."]}}